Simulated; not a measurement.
{"formula": "TmMn6Ga2Sn4", "space_group": "P6/mmm", "property": "altermagnetism and spin splitting", "method": {"name": "r²SCAN", "program": "our DFT code", "known_error": "Its classing of a given order agreed with a second analysis for all 137 antiferromagnets in our tests, so it is as sure as the calculated order and structure."}, "notes": ["The class leaves out the moments of the 4f electrons that are held in the core, and so holds only while those have no order of their own.", "The values leave out spin–orbit coupling.", "The remaining notes are on the crystal's structure and ground state.", "Tm is calculated as trivalent, with its 4f electrons held in the core, so their moment and levels are left out. Its PAW file is pslibrary's, regenerated with an added f projector that was set by agreement with VASP.", "r²SCAN puts grey tin, the reference for Sn, about 0.1 eV per atom too far below white tin, the metal (against the real difference in Mehl et al., arXiv:2010.07168). So a metal's formation energy can be about 0.1 eV too high for each Sn atom, as our fit to measured intermetallics also finds, with a wide scatter. That changes its energy above the hull only where elemental Sn is a competing phase.", "r²SCAN can give a metal moments that are too large, or that the real one lacks, and can choose the wrong order.", "r²SCAN's large moments on Mn made several metals' volumes over 5% too large in our tests."], "caution": "The crystal's structure or ground state is in some doubt; see the notes after the results.", "values": {"is_altermagnet_without_4f_moments": false, "largest_spin_moment_within_a_sphere_without_4f_moments_μB": 3.55, "best_other_order_less_best_altermagnet_meV_per_magnetic_atom": -81}, "structure": {"cell": {"a": 5.526, "c": 8.846}, "sites": [["Tm", "1a", 0, 0, 0], ["Mn", "6i", 0.5, 0, 0.2324], ["Ga", "2c", "1/3", "2/3", 0], ["Sn", "2d", "1/3", "2/3", 0.5], ["Sn", "2e", 0, 0, 0.3356]], "relaxed_in": "r²SCAN", "starting_structure": "a calculated one from the Materials Project"}, "ground_state": {"method": "r²SCAN", "program": "our DFT code", "energy_above_hull_meV_per_atom": 7, "magnetic_order_without_4f_moments": "antiferromagnetic"}, "notes_on_the_results": {"notes": ["In the calculated order, spins are opposed in 1/3 of the Mn–Mn pairs at 2.76 Å. The real crystal's pattern can be another.", "It isn't an altermagnet, since a translation takes one spin's atoms to the other's, which makes the two spins' bands the same at every k-point. Of the orders that were searched, the best altermagnet lies 81 meV per Mn higher. That compares the best order of each sort on the structure and k-points of the search's rougher runs, and so leaves out what each gains by relaxing.", "The remaining notes are on the crystal's structure and ground state.", "In its magnetic order, a distortion strains the crystal by up to 0.9% and shifts atoms by up to 0.05 Å, which is averaged out in the structure that is given."]}}